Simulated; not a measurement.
{"step": "cyclo[CCCH2CCHCHCHCH]* → CH2CCHCHCHCHCC*", "face": "θ-CuAl₂(101)", "about": "Part of a network of reactions for the thermal atomic layer deposition of CuAl2 on itself. The slab was cut from the crystal at rev-vdW-DF2's lattice (a = 6.044, c = 4.870 Å), and is 6.3 Å thick, with its lowest 42% of atoms held and Al and Cu outermost. In rev-vdW-DF2 its surface energy is 20% above that of the lowest face that was tried, (001), at chemical potentials midway between those of the film's equilibria with its two neighbouring solids. In rev-vdW-DF2's tests of this slab with Cl, CO and an adatom, a finer k-mesh than the energies' moved an energy of adsorption by up to 0.03 eV (2.5%), a wider cell (where the site was the same) by 0.01 eV (1.1%), and more held layers by 0.11 eV (10.4%), where the percentages are of those energies' mean size. By rev-vdW-DF2's static energies this ending would take up more Al even at the film's Al-poor limit, so a lone fragment here binds to a face that would probably be partly covered. The film is taken to be this form of the crystal, though it may grow in another, or be amorphous.", "method": "Plane-wave PAW DFT in our DFT code. rev-vdW-DF2 made the structures and vibrations, from starts that learned potentials proposed, and r²SCAN+rVV10, optB88-vdW and RPBE are single points on those structures. optB88-vdW is close kin to rev-vdW-DF2, so their agreement shows little, and RPBE has no dispersion, so it binds large fragments too weakly. A star marks what is adsorbed. Each fragment is alone in its cell on a clean face, where a film that grows is crowded and rough. Energies are electronic, with no zero-point energy unless they say so. The slab is Al48Cu24, with its lowest 30 atoms held, in a cell of 1.41 nm² by 25 Å, with a dipole correction. Its k-mesh is 2×2 shifted for structures and 3×3 shifted for energies, which are extrapolated from a Gaussian smearing of 0.2 eV. Each energy had a search for lower electronic states. rev-vdW-DF2's also tested for a magnet, and the other methods have spin only where it found one. Wavenumbers are with the slab held still, so by the reduced mass the stretch of a bond to one of its atoms is too low, by up to about half where that atom is much the lighter. Reactants and products are each at their lowest found, and apart, from runs that aren't among those timed here. Atoms count as bonded within 1.22 times the sum of their covalent radii plus 0.1 Å, and hollows of different stacking aren't told apart.", "search": "The learned potential PET-MAD began 18 scans and 40 guesses with the bonds half made, and refined the lowest, which it also tried at 24 other places. Another learned potential climbed from 32 copies of the lowest tops. DFT tried 2 of the lowest paths, and a lower one may exist. Moves between sites and conformers are taken to be faster than the step. One calculator jumped between all these structures, which is the likely cause of any warning on its trajectory's energy.", "known_errors": ["Against 15 barriers of small molecules on Ru, Rh, Ir and NiAl, derived from measurements (three are those of functionals that match molecular beams, one of them RPBE), the mean absolute error was 0.41 eV (46% of the mean size) in rev-vdW-DF2, 0.50 (55%) in r²SCAN+rVV10, 0.35 (39%) in optB88-vdW and 0.16 (18%) in RPBE. On average rev-vdW-DF2 put the 7 from the gas 0.56 eV (77%) too low, the 5 splittings on the surface 0.29 eV (31%) too low and the 3 recombinations 0.28 eV (22%) too high. In rev-vdW-DF2, 29 differences between them of over 0.2 eV (0.87 on average) were 58% off, and 86% had the right sign. So rev-vdW-DF2 missed our pass mark (0.2 eV and 25%, with differences under 50% off and 85% right in sign). RPBE met it. Trends between faces are barely tested. No measured case had a halogen, a precursor or a large ligand, or was on Mo or a silicide.", "A random 162 steps were searched again on PET-MAD alone, about three times as hard and from another seed. In rev-vdW-DF2 its top was over 0.1 eV lower (about 14% of a typical barrier) in 24, and that much higher in 11. Only 10 of the lower ones were converged saddles that lead to the products, and those were at most 0.5 eV lower.", "As a test of the program alone, VASP made r²SCAN+rVV10 single points on the same structures for 1099 steps of smaller fragments without spin. Its barriers differed from our DFT code's by a mean 0.004 eV (0.6% of their mean size), and by at most 0.03."], "outcome": "The top is a saddle that was converged on DFT's forces, with a negative curvature along its mode. DFT relaxations from its two sides gave the structures before and after it. Those could stop at 0.05 eV/Å, so either may be a shelf and no true minimum.", "top_above_the_reactants_eV": {"rev-vdW-DF2": 1.15, "r²SCAN+rVV10": 1.19, "optB88-vdW": 1.08, "RPBE": 1.1, "range": "0.11 eV, 10% of their mean size (0.11 eV without RPBE)"}, "reaction_energy_eV": {"rev-vdW-DF2": 0.03, "r²SCAN+rVV10": 0.04, "optB88-vdW": 0.02, "RPBE": 0.42, "range": "0.40 eV, 314% of their mean size (0.02 eV without RPBE)", "signs": "too near zero to tell"}, "rates": {"about": "By transition-state theory, at kT/h over the highest in free energy of the top and the two sides, with no tunnelling, diffusion or count of equivalent paths. Where two fragments meet, a constant is per site, and is to be multiplied by both coverages. The adsorbate's atoms vibrate harmonically on a rigid slab, with imaginary modes and those under 50 cm⁻¹ raised to that, which understates the entropy of what is loosely bound.", "°C": [200, 300, 400], "forward": {"rev-vdW-DF2_zero_point_change_to_the_top_eV": -0.09, "rev-vdW-DF2_prefactor_over_the_top_at_300_°C_per_s": "7.9e+13", "log10_rate_constant_per_s": {"rev-vdW-DF2": [2.5, 4.6, 6.1], "r²SCAN+rVV10": [2.1, 4.3, 5.8], "optB88-vdW": [3.2, 5.2, 6.6], "RPBE": [3.1, 5.1, 6.5], "range": [1.1, 0.9, 0.8], "range_without_RPBE": [1.1, 0.9, 0.8]}}, "backward": {"rev-vdW-DF2_zero_point_change_to_the_top_eV": 0.02, "rev-vdW-DF2_prefactor_over_the_top_at_300_°C_per_s": "2.4e+14", "log10_rate_constant_per_s": {"rev-vdW-DF2": [2.1, 4.3, 5.9], "r²SCAN+rVV10": [1.9, 4.1, 5.7], "optB88-vdW": [2.7, 4.8, 6.3], "RPBE": [6.9, 8.3, 9.3], "range": [5.0, 4.2, 3.6], "range_without_RPBE": [0.8, 0.7, 0.6]}}}, "in_rev-vdW-DF2": {"apart": {"cyclo[CCCH2CCHCHCHCH]*": "C to 1 Al (×2); C to 1 Al and 1 Cu", "CH2CCHCHCHCHCC*": "C to 4 Al; C to 1 Al and 1 Cu (×2); C to 1 Al (×2); C to 1 Cu"}, "along_the_path": {"before": {"eV_against_the_top_on_the_structures_mesh": -1.15, "parting_C2–C3_Å": 1.52, "bonded": "C to 1 Al and 1 Cu (×2); C to 1 Al"}, "top": {"eV_against_the_top_on_the_structures_mesh": 0.0, "parting_C2–C3_Å": 2.44, "bonded": "C to 1 Al (×2); C to 1 Al and 1 Cu"}, "after": {"eV_against_the_top_on_the_structures_mesh": -0.15, "parting_C2–C3_Å": 3.53, "bonded": "C to 2 Al and 1 Cu; C to 1 Al"}}, "at_the_top": {"bonds_to_the_slab_Å": {"C1–Al(s)": [2.16], "C2–Al(s)": [1.98], "C2–Cu(s)": [2.16], "C6–Al(s)": [2.0]}, "own_bonds_Å": {"C1–C2": 1.3, "C3–C6": 1.37, "C6–C7": 1.45, "C7–C9": 1.38, "C9–C11": 1.43, "C1–C13": 1.41, "C11–C13": 1.38}, "bader_charge_e": -1.8, "bader_charges_e": {"C1": -0.58, "C2": -0.68, "C3": -0.05, "C6": -0.62, "C7": -0.05, "C9": -0.02, "C11": 0.0, "C13": 0.03}, "work_function_eV": {"clean": 4.6, "with_it": 4.16}, "d_band_centre_of_the_bonded_atoms_when_clean_eV": -3.3, "largest_move_of_a_slab_atom_Å": 0.25, "wavenumbers_cm-1": "221i 52 63 126 155 173 223 230 252 290 306 351 406 471 542 643 670 719 803 831 843 892 933 948 961 1031 1109 1219 1267 1374 1384 1427 1476 1504 1535 1746 2977 2998 3022 3041 3058 3082", "structure_Å": "C1 0.00 0.00 1.61; C2 0.10 1.09 0.92; C3 -1.08 2.66 2.36; H4 -0.51 3.53 2.01; H5 -0.78 2.25 3.33; C6 -2.22 2.24 1.72; C7 -3.05 1.15 2.19; H8 -4.11 1.26 1.92; C9 -2.80 0.03 2.96; H10 -3.72 -0.47 3.30; C11 -1.62 -0.65 3.37; H12 -1.76 -1.35 4.20; C13 -0.37 -0.68 2.79; H14 0.37 -1.37 3.21; Al(s) 0.22 -1.32 -0.08; Al(s) 0.63 2.25 -0.61; Cu(s) -1.53 0.50 -0.36; Al(s) -2.77 2.99 -0.05"}}, "run_times": ["a search for a fragment's poses with the learned potential PET-MAD (86 atoms): 841 s on 16 vCPUs (AMD EPYC).", "a search for a step's saddles with the learned potential PET-MAD (86 atoms): 770 s on 16 vCPUs (Intel Xeon).", "rev-vdW-DF2 search for a saddle and its ends in our DFT code, with the learned potential PET-MAD choosing the steps (86 atoms): 508 s on 16 vCPUs (AMD EPYC).", "rev-vdW-DF2 relaxation of a slab in our DFT code (72 atoms): 53 s on 16 vCPUs (Intel Xeon).", "rev-vdW-DF2 single point on a slab in our DFT code, with a search for lower electronic states, 3 runs (72 to 86 atoms): 18 to 552 s each on 16 vCPUs (AMD EPYC, Intel Xeon).", "r²SCAN+rVV10 single point on a slab in our DFT code, with a search for lower electronic states, 2 runs (72 to 86 atoms): 153 to 322 s each on 16 vCPUs (AMD EPYC, Intel Xeon).", "optB88-vdW single point on a slab in our DFT code, with a search for lower electronic states, 2 runs (72 to 86 atoms): 32 to 171 s each on 16 vCPUs (Intel Xeon).", "RPBE single point on a slab in our DFT code, with a search for lower electronic states, 2 runs (72 to 86 atoms): 27 to 77 s each on 16 vCPUs (AMD EPYC, Intel Xeon).", "searches for saddles and their ends with a learned potential, and not DFT (86 atoms): 23 s on one shared H100.", "rev-vdW-DF2 force constants of an adsorbate by finite differences in our DFT code, 3 runs (86 atoms): 774 to 1,079 s each on 16 vCPUs (Intel Xeon)."]}